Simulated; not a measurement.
{"formula": "ZnGaSn", "space_group": "F-43m", "property": "Mössbauer parameters", "of": {"nucleus": "119Sn"}, "method": {"name": "r²SCAN", "program": "dft", "known_error": "In our tests its isomer shifts missed 27 measured ones by 0.12 mm/s on average, and its splittings were typically a quarter off, and too large for tin(II)."}, "notes": ["The parameters are for atoms at rest. Velocities are for the γ ray of 23.87 keV.", "The isomer shift is against CaSnO₃ or SnO₂, from the density at the nucleus by a straight line that is fitted to the measured shifts of 27 sites. How well it ranks similar crystals hasn't been tested.", "The values leave out spin–orbit coupling.", "The remaining notes are on the crystal's structure and ground state.", "r²SCAN puts grey tin, the reference for Sn, about 0.1 eV per atom too far below white tin, the metal (against the real difference in Mehl et al., arXiv:2010.07168). So a metal's formation energy can be about 0.1 eV too high for each Sn atom, as our fit to measured intermetallics also finds, with a wide scatter. That changes its energy above the hull only where elemental Sn is a competing phase."], "values": {"sites": {"Sn": {"isomer_shift_mm_per_s": 2.4, "quadrupole_splitting_mm_per_s": 0}}}, "structure": {"cell": {"a": 6.36}, "sites": [["Zn", "4a", 0, 0, 0], ["Ga", "4c", 0.25, 0.25, 0.25], ["Sn", "4d", 0.75, 0.75, 0.75]], "relaxed_in": "r²SCAN", "starting_structure": "a calculated one from the Alexandria database"}, "ground_state": {"method": "r²SCAN", "program": "dft", "energy_above_hull_meV_per_atom": 118, "magnetic_order": "none"}, "notes_on_the_results": {"notes": ["By Löwdin's projections, Sn's valence shell holds 1.58 s and 2.76 p electrons. These counts move charge from anions to cations, so they compare only between sites with like neighbours, and to about 0.03 electron. In a few test crystals an s electron was worth about +3.6 mm/s of shift, and a p electron −0.4."]}, "run_times": {"this_property": ["r²SCAN single point with electric field gradients, 2 runs (3 atoms): 16 s (18×18×18 k-mesh) and 28 s (25×25×25 k-mesh) on 4 vCPUs (AMD EPYC).", "r²SCAN single point (3 atoms, 15×15×15 k-mesh): 11 s on 4 vCPUs (AMD EPYC).", "Together these used 3.7 vCPU-minutes."]}}